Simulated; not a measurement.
{"formula": "Zr2Ru5GeSi2", "space_group": "P4/mbm", "property": "Bader charges", "method": {"name": "r²SCAN, with Bader's analysis of the density", "program": "our DFT code", "known_error": "In our tests on over 100 crystals, our DFT code's and VASP's mean charges of an element differed by 0.01 e in the median, and by about 0.3 e at most, in perchlorates, where our DFT code's match a calculation with all the electrons."}, "notes": ["Sites are numbered by element in the order of the structure's list, and are given only where an element's atoms differ by 0.05 e or more.", "A Bader charge is not an oxidation state: in a salt it's usually smaller, and in an alloy it also counts how the atoms share the space.", "Our own script averages the atoms' charges, and gives any maximum of the density on a bond between two like atoms of a non-metal or metalloid to those atoms.", "Electrons between the atoms, as in an electride, count as an atom's unless the density has a maximum there."], "structure": {"cell": {"a": 9.72, "c": 3.162}, "sites": [["Zr", "4g", 0.1727, 0.6727, 0], ["Ru", "2c", 0, 0.5, 0.5], ["Ru", "8j", 0.067, 0.2046, 0.5], ["Ge", "2a", 0, 0, 0], ["Si", "4g", 0.3719, 0.8719, 0]], "relaxed_in": "r²SCAN", "starting_structure": "a calculated one from the Alexandria database"}, "values": {"mean_charges_e": {"Zr": 1.69, "Ru": -0.96, "Ge": 0.15, "Si": 0.63}, "charges_of_unlike_sites_e": {"Ru1": -1.21, "Ru2": -0.9}, "mean_basin_volumes_Å3": {"Zr": 13.2, "Ru": 17.9, "Ge": 14.0, "Si": 9.8}}, "ground_state": {"method": "r²SCAN", "program": "our DFT code", "energy_above_hull_meV_per_atom": 11, "magnetic_order": "none"}, "run_times": {"this_property": ["Our DFT code, r²SCAN single point with Bader charges (20 atoms, 288 k-points): 29 s on 16 vCPUs (AMD EPYC)."]}}